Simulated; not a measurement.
{"formula": "KBiW2O8", "space_group": "C2/c", "property": "spin–orbit splittings at the band edges", "method": {"name": "r²SCAN with spin–orbit coupling", "program": "dft", "known_error": "In our tests on 11 semiconductors with no atom heavier than tellurium, r²SCAN's split-off energies were typically 5% under the measured ones (in Carrier and Wei, arXiv:cond-mat/0403409), while its gaps are usually too narrow, and its spin splittings have had only one test against measurement (Sakano et al., arXiv:1205.3005)."}, "notes": ["The bands, and so the gap, were made self-consistent with spin–orbit coupling, with no atom moved.", "The crystal has an inversion, which with time reversal keeps every level twofold, so no band's spins are split.", "Coordinates of k are in the reciprocal axes of the conventional cell.", "The remaining notes are on the crystal's structure and ground state.", "With spin–orbit coupling a gap in r²SCAN is usually too narrow, so it needn't be nearer the real one than the gap without."], "values": {"r²SCAN_gap_without_the_coupling_eV": 3.1, "r²SCAN_gap_with_the_coupling_eV": 2.84, "valence_top_at": "near k = (0, 0.5, 0)", "conduction_bottom_at": "near k = (0.75, 0, −0.31)", "valence_spin_splitting_meV": 0, "valence_spin_splitting_coefficient_α_eV_Å": 0, "conduction_spin_splitting_meV": 0, "conduction_spin_splitting_coefficient_α_eV_Å": 0}, "structure": {"cell": {"a": 10.845, "b": 10.626, "c": 7.624, "beta": 131.11}, "sites": [["K", "4e", 0, 0.2053, 0.25], ["Bi", "4e", 0, 0.777, 0.25], ["W", "8f", 0.1945, 0.5007, 0.7342], ["O", "8f", 0.0214, 0.3941, 0.9741], ["O", "8f", 0.1301, 0.0817, 0.6863], ["O", "8f", 0.1903, 0.4308, 0.4432], ["O", "8f", 0.2244, 0.1547, 0.1341]], "relaxed_in": "r²SCAN", "starting_structure": "a calculated one from the Materials Project"}, "ground_state": {"method": "r²SCAN", "program": "dft", "energy_above_hull_meV_per_atom": 0, "magnetic_order": "none"}, "notes_on_the_results": {"notes": ["Without the coupling, neither edge is a threefold level that lies clear of the other bands, so no split-off energy is given.", "The remaining notes are on the crystal's structure and ground state.", "Without spin–orbit coupling, a wide gap in r²SCAN of an oxide of Bi is typically within about 10% of the measured edge of absorption."]}, "run_times": {"this_property": ["r²SCAN+SOC single point with band energies (24 atoms, 3×3×3 k-mesh, with a search for the band edges over many further k-points): 24 s on 16 vCPUs (AMD EPYC)."]}}